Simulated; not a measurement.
{"material": "amorphous B₀.₈Ge₀.₂O₁.₆ on 4H-SiC", "family": "amorphous insulators on GaN and silicon carbide", "design": {"channel": "4H-SiC", "host": "B", "guest": "Ge", "share": 0.2, "nitrogen": 0}, "what": "one periodic stack of amorphous B₀.₈Ge₀.₂O₁.₆ and 4H-SiC(0001), with two interfaces", "formula": "B36C120Ge9H24O84Si120", "method": "Quenched from the melt with the learned potential PET-MAD, and partly relaxed in r²SCAN with the channel's inner planes held. The barriers use this stack's line-up, HSE06 edges for the channel, and dielectric-dependent PBE0 edges for the vibrating glass. The channel is two mirrored halves, whose backs are capped with hydrogen and face each other across a gap.", "check_against_measurements": {"summary": "Barriers for holes were compared with 18 photoemission values from three groups, mostly of simple oxides on GaN. A change of insulator within one group's values was 0.63 eV off, against 1.03 eV for predicting no change, but among the metal oxides alone it was hardly better than predicting no change. Barriers for electrons failed the same check (1.6 eV off, no better than no change), and oxynitrides, the interface's own dipole and the other properties are unchecked.", "properties": {"barrier for holes": {"bar": "missed, with an error in a change of 0.63 eV, where 0.5 was allowed and predicting no change gives 1.03", "least_change_taken_as_resolved": "0.65 eV"}}, "failed": {"barrier for electrons": "an error in a change of 1.63 eV, against a bar of 0.50 and 1.60 for predicting no change"}}, "known_limit": "Against 12 measured cases on GaN and SiC, ten of this method's conduction edges were within about 0.8 eV, as often high as low. MgO's was about 3 eV too low, and that of an oxide of Al and Ti 1.5 eV too high. So a change in the barrier for electrons between insulators was no better than predicting none.", "caveats": ["By our own rule, a cell is partly crystallised if its cations' strongest Bragg peak is over half a perfect crystal's. Glassy ones have 0.15 to 0.4 of it, and some lie between.", "The hybrid's gaps of these glasses can miss those of real films by about 2 eV either way. Silica's is 9.9 eV against a measured 8.9 (Afanas'ev and Stesmans, 2000), and MgO's barriers on GaN are 2.3 eV for holes and 0.1 for electrons, against a measured 1.2 and 2.8 (Supardan and colleagues, 2019)."], "quench_ps": 13.8, "partly_crystallised": false, "strongest_bragg_peak_of_the_cations": 0.183, "barriers_ev": {"electrons": 3.365, "holes": 2.946}, "r2scan_gap_at_one_k_point_ev": 0.004, "largest_force_left_ev_angstrom": 0.114, "structure_from_learned_potential": {"lattice_angstrom": [[9.228, 5.328, 0.0], [-9.228, 5.328, 0.0], [0.0, 0.0, 47.558]], "sites_fractional": [["Si", 0.0016, 0.5046, 0.5749], ["Si", 0.168, 0.8407, 0.5762], ["Si", 0.9962, 0.0012, 0.5754], ["Si", 0.1643, 0.3325, 0.5757], ["Si", 0.3233, 0.6635, 0.5765], ["Si", 0.3302, 0.1626, 0.5772], ["Si", 0.4997, 0.5104, 0.5782], ["Si", 0.6657, 0.8324, 0.5748], ["Si", 0.4977, 0.9954, 0.5762], ["Si", 0.6662, 0.3325, 0.5778], ["Si", 0.8292, 0.6667, 0.5775], ["Si", 0.8327, 0.1673, 0.575], ["C", 0.1652, 0.6728, 0.5621], ["C", 0.3352, 0.0018, 0.5623], ["C", 0.1659, 0.1664, 0.5628], ["C", 0.3293, 0.4999, 0.5633], ["C", 0.4946, 0.828, 0.563], ["C", 0.4979, 0.3359, 0.5658], ["C", 0.6663, 0.6664, 0.5621], ["C", 0.8316, 0.001, 0.5618], ["C", 0.6645, 0.1656, 0.5634], ["C", 0.8314, 0.5003, 0.5638], ["C", 0.9973, 0.8341, 0.5637], ["C", 0.9993, 0.3353, 0.5622], ["Si", 0.1669, 0.6684, 0.523], ["Si", 0.3338, 0.0003, 0.5232], ["Si", 0.1668, 0.1666, 0.5233], ["Si", 0.3329, 0.5001, 0.5237], ["Si", 0.4984, 0.8319, 0.5235], ["Si", 0.4995, 0.3341, 0.5246], ["Si", 0.6666, 0.6661, 0.5233], ["Si", 0.8332, 0.0001, 0.5228], ["Si", 0.6661, 0.1665, 0.5236], ["Si", 0.8325, 0.5, 0.5238], ["Si", 0.9991, 0.8332, 0.5237], ["Si", 0.0, 0.3336, 0.523], ["C", 0.1667, 0.5, 0.5102], ["C", 0.3333, 0.8333, 0.5102], ["C", 0.1667, 1.0, 0.5102], ["C", 0.3333, 0.3333, 0.5102], ["C", 0.5, 0.6667, 0.5102], ["C", 0.5, 0.1667, 0.5102], ["C", 0.6667, 0.5, 0.5102], ["C", 0.8333, 0.8333, 0.5102], ["C", 0.6667, 1.0, 0.5102], ["C", 0.8333, 0.3333, 0.5102], ["C", 0.0, 0.6667, 0.5102], ["C", 0.0, 0.1667, 0.5102], ["Si", 0.1667, 0.5, 0.4703], ["Si", 0.3333, 0.8333, 0.4703], ["Si", 0.1667, 1.0, 0.4703], ["Si", 0.3333, 0.3333, 0.4703], ["Si", 0.5, 0.6667, 0.4703], ["Si", 0.5, 0.1667, 0.4703], ["Si", 0.6667, 0.5, 0.4703], ["Si", 0.8333, 0.8333, 0.4703], ["Si", 0.6667, 1.0, 0.4703], ["Si", 0.8333, 0.3333, 0.4703], ["Si", 0.0, 0.6667, 0.4703], ["Si", 0.0, 0.1667, 0.4703], ["C", 0.1667, 0.6667, 0.4571], ["C", 0.3333, 0.0, 0.4571], ["C", 0.1667, 0.1667, 0.4571], ["C", 0.3333, 0.5, 0.4571], ["C", 0.5, 0.8333, 0.4571], ["C", 0.5, 0.3333, 0.4571], ["C", 0.6667, 0.6667, 0.4571], ["C", 0.8333, 0.0, 0.4571], ["C", 0.6667, 0.1667, 0.4571], ["C", 0.8333, 0.5, 0.4571], ["C", 0.0, 0.8333, 0.4571], ["C", 0.0, 0.3333, 0.4571], ["Si", 0.1667, 0.6667, 0.4174], ["Si", 0.3333, 0.0, 0.4174], ["Si", 0.1667, 0.1667, 0.4174], ["Si", 0.3333, 0.5, 0.4174], ["Si", 0.5, 0.8333, 0.4174], ["Si", 0.5, 0.3333, 0.4174], ["Si", 0.6667, 0.6667, 0.4174], ["Si", 0.8333, 0.0, 0.4174], ["Si", 0.6667, 0.1667, 0.4174], ["Si", 0.8333, 0.5, 0.4174], ["Si", 0.0, 0.8333, 0.4174], ["Si", 0.0, 0.3333, 0.4174], ["C", 1.0, 0.5, 0.4043], ["C", 0.1667, 0.8333, 0.4043], ["C", 0.0, 0.0, 0.4043], ["C", 0.1667, 0.3333, 0.4043], ["C", 0.3333, 0.6667, 0.4043], ["C", 0.3333, 0.1667, 0.4043], ["C", 0.5, 0.5, 0.4043], ["C", 0.6667, 0.8333, 0.4043], ["C", 0.5, 1.0, 0.4043], ["C", 0.6667, 0.3333, 0.4043], ["C", 0.8333, 0.6667, 0.4043], ["C", 0.8333, 0.1667, 0.4043], ["Si", 1.0, 0.5, 0.3645], ["Si", 0.1667, 0.8333, 0.3645], ["Si", 0.0, 0.0, 0.3645], ["Si", 0.1667, 0.3333, 0.3645], ["Si", 0.3333, 0.6667, 0.3645], ["Si", 0.3333, 0.1667, 0.3645], ["Si", 0.5, 0.5, 0.3645], ["Si", 0.6667, 0.8333, 0.3645], ["Si", 0.5, 1.0, 0.3645], ["Si", 0.6667, 0.3333, 0.3645], ["Si", 0.8333, 0.6667, 0.3645], ["Si", 0.8333, 0.1667, 0.3645], ["C", 0.1667, 0.6667, 0.3512], ["C", 0.3333, 0.0, 0.3512], ["C", 0.1667, 0.1667, 0.3512], ["C", 0.3333, 0.5, 0.3512], ["C", 0.5, 0.8333, 0.3512], ["C", 0.5, 0.3333, 0.3512], ["C", 0.6667, 0.6667, 0.3512], ["C", 0.8333, 0.0, 0.3512], ["C", 0.6667, 0.1667, 0.3512], ["C", 0.8333, 0.5, 0.3512], ["C", 0.0, 0.8333, 0.3512], ["C", 0.0, 0.3333, 0.3512], ["H", 0.1667, 0.6667, 0.3287], ["H", 0.3333, 0.0, 0.3287], ["H", 0.1667, 0.1667, 0.3287], ["H", 0.3333, 0.5, 0.3287], ["H", 0.5, 0.8333, 0.3287], ["H", 0.5, 0.3333, 0.3287], ["H", 0.6667, 0.6667, 0.3287], ["H", 0.8333, 0.0, 0.3287], ["H", 0.6667, 0.1667, 0.3287], ["H", 0.8333, 0.5, 0.3287], ["H", 0.0, 0.8333, 0.3287], ["H", 0.0, 0.3333, 0.3287], ["Si", 0.9982, 0.506, 0.9976], ["Si", 0.1701, 0.841, 0.9979], ["Si", 0.9995, 0.0055, 0.0022], ["Si", 0.1742, 0.3356, 0.9983], ["Si", 0.3352, 0.6688, 0.0002], ["Si", 0.3318, 0.1719, 0.9984], ["Si", 0.5025, 0.5044, 0.0013], ["Si", 0.6716, 0.8335, 0.0001], ["Si", 0.5056, 0.0094, 0.9993], ["Si", 0.6658, 0.3314, 0.0003], ["Si", 0.8323, 0.6723, 0.0025], ["Si", 0.8387, 0.1664, 0.9999], ["C", 0.1668, 0.6709, 0.0119], ["C", 0.3364, 0.0053, 0.0122], ["C", 0.1681, 0.1696, 0.0141], ["C", 0.3348, 0.5028, 0.0137], ["C", 0.5037, 0.8386, 0.0118], ["C", 0.5006, 0.3349, 0.0131], ["C", 0.6658, 0.6688, 0.0154], ["C", 0.8321, 0.0006, 0.0149], ["C", 0.6729, 0.1695, 0.0137], ["C", 0.8319, 0.5019, 0.0128], ["C", 0.0036, 0.8382, 0.0135], ["C", 0.0044, 0.3389, 0.0112], ["Si", 0.1663, 0.6673, 0.0521], ["Si", 0.3336, 0.0009, 0.0521], ["Si", 0.1674, 0.1676, 0.053], ["Si", 0.333, 0.5, 0.0529], ["Si", 0.5009, 0.8346, 0.0522], ["Si", 0.4997, 0.3331, 0.0527], ["Si", 0.6662, 0.667, 0.0539], ["Si", 0.8327, 1.0, 0.0535], ["Si", 0.6679, 0.1668, 0.0529], ["Si", 0.8331, 0.4997, 0.0526], ["Si", 0.0015, 0.8346, 0.053], ["Si", 0.0012, 0.3348, 0.0518], ["C", 0.1667, 0.5, 0.0661], ["C", 0.3333, 0.8333, 0.0661], ["C", 0.1667, 1.0, 0.0661], ["C", 0.3333, 0.3333, 0.0661], ["C", 0.5, 0.6667, 0.0661], ["C", 0.5, 0.1667, 0.0661], ["C", 0.6667, 0.5, 0.0661], ["C", 0.8333, 0.8333, 0.0661], ["C", 0.6667, 1.0, 0.0661], ["C", 0.8333, 0.3333, 0.0661], ["C", 0.0, 0.6667, 0.0661], ["C", 0.0, 0.1667, 0.0661], ["Si", 0.1667, 0.5, 0.1059], ["Si", 0.3333, 0.8333, 0.1059], ["Si", 0.1667, 1.0, 0.1059], ["Si", 0.3333, 0.3333, 0.1059], ["Si", 0.5, 0.6667, 0.1059], ["Si", 0.5, 0.1667, 0.1059], ["Si", 0.6667, 0.5, 0.1059], ["Si", 0.8333, 0.8333, 0.1059], ["Si", 0.6667, 1.0, 0.1059], ["Si", 0.8333, 0.3333, 0.1059], ["Si", 0.0, 0.6667, 0.1059], ["Si", 0.0, 0.1667, 0.1059], ["C", 0.1667, 0.6667, 0.1191], ["C", 0.3333, 0.0, 0.1191], ["C", 0.1667, 0.1667, 0.1191], ["C", 0.3333, 0.5, 0.1191], ["C", 0.5, 0.8333, 0.1191], ["C", 0.5, 0.3333, 0.1191], ["C", 0.6667, 0.6667, 0.1191], ["C", 0.8333, 0.0, 0.1191], ["C", 0.6667, 0.1667, 0.1191], ["C", 0.8333, 0.5, 0.1191], ["C", 0.0, 0.8333, 0.1191], ["C", 0.0, 0.3333, 0.1191], ["Si", 0.1667, 0.6667, 0.1588], ["Si", 0.3333, 0.0, 0.1588], ["Si", 0.1667, 0.1667, 0.1588], ["Si", 0.3333, 0.5, 0.1588], ["Si", 0.5, 0.8333, 0.1588], ["Si", 0.5, 0.3333, 0.1588], ["Si", 0.6667, 0.6667, 0.1588], ["Si", 0.8333, 0.0, 0.1588], ["Si", 0.6667, 0.1667, 0.1588], ["Si", 0.8333, 0.5, 0.1588], ["Si", 0.0, 0.8333, 0.1588], ["Si", 0.0, 0.3333, 0.1588], ["C", 1.0, 0.5, 0.172], ["C", 0.1667, 0.8333, 0.172], ["C", 0.0, 0.0, 0.172], ["C", 0.1667, 0.3333, 0.172], ["C", 0.3333, 0.6667, 0.172], ["C", 0.3333, 0.1667, 0.172], ["C", 0.5, 0.5, 0.172], ["C", 0.6667, 0.8333, 0.172], ["C", 0.5, 1.0, 0.172], ["C", 0.6667, 0.3333, 0.172], ["C", 0.8333, 0.6667, 0.172], ["C", 0.8333, 0.1667, 0.172], ["Si", 1.0, 0.5, 0.2118], ["Si", 0.1667, 0.8333, 0.2118], ["Si", 0.0, 0.0, 0.2118], ["Si", 0.1667, 0.3333, 0.2118], ["Si", 0.3333, 0.6667, 0.2118], ["Si", 0.3333, 0.1667, 0.2118], ["Si", 0.5, 0.5, 0.2118], ["Si", 0.6667, 0.8333, 0.2118], ["Si", 0.5, 1.0, 0.2118], ["Si", 0.6667, 0.3333, 0.2118], ["Si", 0.8333, 0.6667, 0.2118], ["Si", 0.8333, 0.1667, 0.2118], ["C", 0.1667, 0.6667, 0.225], ["C", 0.3333, 0.0, 0.225], ["C", 0.1667, 0.1667, 0.225], ["C", 0.3333, 0.5, 0.225], ["C", 0.5, 0.8333, 0.225], ["C", 0.5, 0.3333, 0.225], ["C", 0.6667, 0.6667, 0.225], ["C", 0.8333, 0.0, 0.225], ["C", 0.6667, 0.1667, 0.225], ["C", 0.8333, 0.5, 0.225], ["C", 0.0, 0.8333, 0.225], ["C", 0.0, 0.3333, 0.225], ["H", 0.1667, 0.6667, 0.2475], ["H", 0.3333, 0.0, 0.2475], ["H", 0.1667, 0.1667, 0.2475], ["H", 0.3333, 0.5, 0.2475], ["H", 0.5, 0.8333, 0.2475], ["H", 0.5, 0.3333, 0.2475], ["H", 0.6667, 0.6667, 0.2475], ["H", 0.8333, 0.0, 0.2475], ["H", 0.6667, 0.1667, 0.2475], ["H", 0.8333, 0.5, 0.2475], ["H", 0.0, 0.8333, 0.2475], ["H", 0.0, 0.3333, 0.2475], ["O", 0.7179, 0.6322, 0.8315], ["B", 0.5503, 0.9729, 0.6354], ["B", 0.9325, 0.5989, 0.7416], ["O", 0.2874, 0.6436, 0.6107], ["B", 0.8282, 0.718, 0.6382], ["B", 0.9206, 0.5143, 0.938], ["O", 0.4283, 0.5885, 0.6609], ["O", 0.679, 0.1506, 0.7014], ["O", 0.2709, 0.005, 0.8137], ["B", 0.9494, 0.1141, 0.9534], ["Ge", 0.8598, 0.7886, 0.8149], ["O", 0.7163, 0.7161, 0.6516], ["O", 0.6939, 0.8231, 0.966], ["O", 0.4901, 0.9803, 0.6098], ["O", 0.0207, 0.1627, 0.9291], ["O", 0.2273, 0.6468, 0.7862], ["O", 0.461, 0.0056, 0.726], ["O", 0.961, 0.7763, 0.651], ["O", 0.344, 0.6704, 0.9667], ["B", 0.8247, 0.6637, 0.9127], ["B", 0.6059, 0.1744, 0.9518], ["O", 0.3762, 0.3055, 0.7899], ["B", 0.4389, 0.3806, 0.8998], ["B", 0.2202, 0.9981, 0.6244], ["O", 0.6371, 0.1743, 0.9243], ["O", 0.5158, 0.2362, 0.7079], ["O", 0.8453, 0.1687, 0.6094], ["O", 0.0259, 0.797, 0.8103], ["Ge", 0.639, 0.5984, 0.865], ["O", 0.7924, 0.2415, 0.8845], ["Ge", 0.5609, 0.7053, 0.6354], ["O", 0.1768, 0.817, 0.8473], ["O", 0.3921, 0.8119, 0.837], ["O", 0.9666, 0.637, 0.7133], ["B", 0.6006, 0.581, 0.7212], ["O", 0.4102, 0.5202, 0.7683], ["B", 0.1874, 0.9062, 0.9365], ["O", 0.1955, 0.331, 0.965], ["O", 0.5244, 0.0422, 0.9653], ["O", 0.7863, 0.6221, 0.8858], ["B", 0.9981, 0.5239, 0.7147], ["O", 0.995, 0.0144, 0.61], ["O", 0.3432, 0.6724, 0.7417], ["Ge", 0.2718, 0.1165, 0.7865], ["B", 0.0383, 0.1574, 0.7773], ["O", 0.8679, 0.3902, 0.9236], ["O", 0.5183, 0.5204, 0.9678], ["B", 0.5865, 0.3634, 0.6932], ["O", 0.2357, 0.8535, 0.9155], ["O", 0.1384, 0.5446, 0.6518], ["O", 0.0916, 0.0748, 0.7864], ["O", 0.2791, 0.7265, 0.88], ["O", 0.8832, 0.3738, 0.6532], ["O", 0.8556, 0.0708, 0.7026], ["O", 0.8472, 0.1148, 0.8516], ["B", 0.7887, 0.7063, 0.7594], ["B", 0.3569, 0.9764, 0.7458], ["O", 0.7918, 0.1586, 0.7427], ["B", 0.818, 0.9967, 0.8355], ["O", 0.275, 0.8418, 0.7571], ["O", 0.0262, 0.5207, 0.6086], ["O", 0.218, 0.6248, 0.9244], ["B", 0.3723, 0.4525, 0.6667], ["B", 0.2823, 0.7181, 0.7617], ["O", 0.7723, 0.7471, 0.9253], ["O", 0.6585, 0.3046, 0.9663], ["O", 0.9873, 0.0234, 0.9686], ["B", 0.7639, 0.2699, 0.9107], ["Ge", 0.5539, 0.8461, 0.8523], ["O", 0.6734, 0.33, 0.6115], ["O", 0.1748, 0.8542, 0.9641], ["B", 0.9382, 0.0669, 0.6812], ["O", 0.328, 0.183, 0.9646], ["B", 0.2413, 0.7363, 0.9069], ["O", 0.9845, 0.5237, 0.9641], ["B", 0.7654, 0.7579, 0.9536], ["B", 0.3191, 0.6163, 0.94], ["O", 0.1764, 0.868, 0.6104], ["B", 0.4841, 0.5132, 0.9402], ["B", 0.1579, 0.8757, 0.823], ["O", 0.4999, 0.5457, 0.6111], ["O", 0.4906, 0.4231, 0.8728], ["Ge", 0.2004, 0.1857, 0.9374], ["O", 0.3381, 0.0868, 0.7553], ["O", 0.3175, 0.3246, 0.6736], ["O", 0.7047, 0.6924, 0.7371], ["O", 0.6147, 0.9976, 0.8747], ["O", 0.6317, 0.491, 0.707], ["O", 0.8698, 0.6374, 0.7612], ["O", 0.6743, 0.837, 0.6081], ["B", 0.5502, 0.1315, 0.712], ["O", 0.6319, 0.3722, 0.6661], ["O", 0.6201, 0.0998, 0.6503], ["B", 0.0112, 0.4575, 0.6658], ["O", 0.3083, 0.1298, 0.6111], ["O", 0.824, 0.6922, 0.9692], ["O", 0.5297, 0.8496, 0.6473], ["O", 0.4031, 0.5666, 0.9287], ["O", 0.853, 0.1513, 0.9655], ["O", 0.5348, 0.4492, 0.9222], ["B", 0.2819, 0.7891, 0.8549], ["B", 0.7491, 0.1166, 0.87], ["O", 0.1771, 0.0017, 0.6512], ["O", 0.1494, 0.3203, 0.6104], ["Ge", 0.699, 0.2847, 0.6456], ["O", 0.6807, 0.9058, 0.825], ["O", 0.1943, 0.3703, 0.7948], ["O", 0.8207, 0.6624, 0.6113], ["O", 0.977, 0.4944, 0.744], ["O", 0.9067, 0.147, 0.7867], ["O", 0.0235, 0.4525, 0.6949], ["O", 0.9785, 0.9649, 0.6805], ["B", 0.4041, 0.5868, 0.744], ["O", 0.0417, 0.2079, 0.7496], ["B", 0.1525, 0.5705, 0.6237], ["B", 0.3265, 0.4005, 0.7842], ["B", 0.0386, 0.9135, 0.6613], ["O", 0.5629, 0.7091, 0.8708], ["O", 0.7898, 0.7865, 0.7816], ["Ge", 0.9962, 0.1681, 0.6249], ["Ge", 0.0941, 0.4713, 0.7989], ["B", 0.9036, 0.1757, 0.758], ["O", 0.9178, 0.6313, 0.9268], ["B", 0.7779, 0.1268, 0.7144], ["O", 0.4676, 0.5697, 0.7205], ["O", 0.9158, 0.9504, 0.8339], ["O", 0.1523, 0.0047, 0.9283], ["O", 0.3013, 0.2774, 0.9065], ["O", 0.9788, 0.1714, 0.6604]]}, "structure_after_r2scan": {"lattice_angstrom": [[9.228, 5.328, 0.0], [-9.228, 5.328, 0.0], [0.0, 0.0, 47.558]], "sites_fractional": [["Si", 0.0018, 0.5028, 0.5751], ["Si", 0.169, 0.8387, 0.5758], ["Si", 0.9973, 0.9997, 0.5757], ["Si", 0.1638, 0.3303, 0.576], ["Si", 0.3235, 0.6612, 0.5769], ["Si", 0.3313, 0.1613, 0.5772], ["Si", 0.5004, 0.5091, 0.5785], ["Si", 0.6674, 0.832, 0.5754], ["Si", 0.4997, 0.9948, 0.5769], ["Si", 0.6672, 0.3307, 0.5786], ["Si", 0.8306, 0.6654, 0.5773], ["Si", 0.8339, 0.1667, 0.5753], ["C", 0.165, 0.6704, 0.5622], ["C", 0.3367, 0.0002, 0.5623], ["C", 0.1663, 0.1647, 0.5629], ["C", 0.3293, 0.4976, 0.5635], ["C", 0.4948, 0.8264, 0.5634], ["C", 0.4987, 0.3344, 0.5662], ["C", 0.6664, 0.6648, 0.5622], ["C", 0.832, 0.9996, 0.562], ["C", 0.6648, 0.164, 0.5637], ["C", 0.831, 0.498, 0.564], ["C", 0.9977, 0.8324, 0.5636], ["C", 0.9992, 0.334, 0.5622], ["Si", 0.1672, 0.6682, 0.5231], ["Si", 0.3346, 0.0005, 0.5233], ["Si", 0.1672, 0.1667, 0.5235], ["Si", 0.3331, 0.4998, 0.5238], ["Si", 0.4987, 0.8319, 0.5237], ["Si", 0.5001, 0.3341, 0.5248], ["Si", 0.6669, 0.6664, 0.5234], ["Si", 0.8335, 0.0002, 0.523], ["Si", 0.6665, 0.1666, 0.5238], ["Si", 0.8328, 0.4998, 0.524], ["Si", 0.9995, 0.8333, 0.5237], ["Si", 0.0003, 0.3338, 0.5231], ["C", 0.1667, 0.5, 0.5102], ["C", 0.3333, 0.8333, 0.5102], ["C", 0.1667, 1.0, 0.5102], ["C", 0.3333, 0.3333, 0.5102], ["C", 0.5, 0.6667, 0.5102], ["C", 0.5, 0.1667, 0.5102], ["C", 0.6667, 0.5, 0.5102], ["C", 0.8333, 0.8333, 0.5102], ["C", 0.6667, 1.0, 0.5102], ["C", 0.8333, 0.3333, 0.5102], ["C", 0.0, 0.6667, 0.5102], ["C", 0.0, 0.1667, 0.5102], ["Si", 0.1667, 0.5, 0.4703], ["Si", 0.3333, 0.8333, 0.4703], ["Si", 0.1667, 1.0, 0.4703], ["Si", 0.3333, 0.3333, 0.4703], ["Si", 0.5, 0.6667, 0.4703], ["Si", 0.5, 0.1667, 0.4703], ["Si", 0.6667, 0.5, 0.4703], ["Si", 0.8333, 0.8333, 0.4703], ["Si", 0.6667, 1.0, 0.4703], ["Si", 0.8333, 0.3333, 0.4703], ["Si", 0.0, 0.6667, 0.4703], ["Si", 0.0, 0.1667, 0.4703], ["C", 0.1667, 0.6667, 0.4571], ["C", 0.3333, 0.0, 0.4571], ["C", 0.1667, 0.1667, 0.4571], ["C", 0.3333, 0.5, 0.4571], ["C", 0.5, 0.8333, 0.4571], ["C", 0.5, 0.3333, 0.4571], ["C", 0.6667, 0.6667, 0.4571], ["C", 0.8333, 0.0, 0.4571], ["C", 0.6667, 0.1667, 0.4571], ["C", 0.8333, 0.5, 0.4571], ["C", 0.0, 0.8333, 0.4571], ["C", 0.0, 0.3333, 0.4571], ["Si", 0.1667, 0.6667, 0.4174], ["Si", 0.3333, 0.0, 0.4174], ["Si", 0.1667, 0.1667, 0.4174], ["Si", 0.3333, 0.5, 0.4174], ["Si", 0.5, 0.8333, 0.4174], ["Si", 0.5, 0.3333, 0.4174], ["Si", 0.6667, 0.6667, 0.4174], ["Si", 0.8333, 0.0, 0.4174], ["Si", 0.6667, 0.1667, 0.4174], ["Si", 0.8333, 0.5, 0.4174], ["Si", 0.0, 0.8333, 0.4174], ["Si", 0.0, 0.3333, 0.4174], ["C", 1.0, 0.5, 0.4043], ["C", 0.1667, 0.8333, 0.4043], ["C", 0.0, 0.0, 0.4043], ["C", 0.1667, 0.3333, 0.4043], ["C", 0.3333, 0.6667, 0.4043], ["C", 0.3333, 0.1667, 0.4043], ["C", 0.5, 0.5, 0.4043], ["C", 0.6667, 0.8333, 0.4043], ["C", 0.5, 1.0, 0.4043], ["C", 0.6667, 0.3333, 0.4043], ["C", 0.8333, 0.6667, 0.4043], ["C", 0.8333, 0.1667, 0.4043], ["Si", 1.0, 0.5, 0.3645], ["Si", 0.1667, 0.8333, 0.3645], ["Si", 0.0, 0.0, 0.3645], ["Si", 0.1667, 0.3333, 0.3645], ["Si", 0.3333, 0.6667, 0.3645], ["Si", 0.3333, 0.1667, 0.3645], ["Si", 0.5, 0.5, 0.3645], ["Si", 0.6667, 0.8333, 0.3645], ["Si", 0.5, 1.0, 0.3645], ["Si", 0.6667, 0.3333, 0.3645], ["Si", 0.8333, 0.6667, 0.3645], ["Si", 0.8333, 0.1667, 0.3645], ["C", 0.1667, 0.6667, 0.3512], ["C", 0.3333, 0.0, 0.3512], ["C", 0.1667, 0.1667, 0.3512], ["C", 0.3333, 0.5, 0.3512], ["C", 0.5, 0.8333, 0.3512], ["C", 0.5, 0.3333, 0.3512], ["C", 0.6667, 0.6667, 0.3512], ["C", 0.8333, 0.0, 0.3512], ["C", 0.6667, 0.1667, 0.3512], ["C", 0.8333, 0.5, 0.3512], ["C", 0.0, 0.8333, 0.3512], ["C", 0.0, 0.3333, 0.3512], ["H", 0.1667, 0.6667, 0.3287], ["H", 0.3333, 0.0, 0.3287], ["H", 0.1667, 0.1667, 0.3287], ["H", 0.3333, 0.5, 0.3287], ["H", 0.5, 0.8333, 0.3287], ["H", 0.5, 0.3333, 0.3287], ["H", 0.6667, 0.6667, 0.3287], ["H", 0.8333, 0.0, 0.3287], ["H", 0.6667, 0.1667, 0.3287], ["H", 0.8333, 0.5, 0.3287], ["H", 0.0, 0.8333, 0.3287], ["H", 0.0, 0.3333, 0.3287], ["Si", 0.9984, 0.5025, 0.9978], ["Si", 0.1696, 0.8378, 0.9978], ["Si", 0.9991, 0.0031, 0.0022], ["Si", 0.1741, 0.3339, 0.9982], ["Si", 0.3353, 0.6668, 0.9998], ["Si", 0.3311, 0.1693, 0.9981], ["Si", 0.5026, 0.5026, 0.0008], ["Si", 0.6716, 0.8314, 0.9996], ["Si", 0.5055, 0.0075, 0.9989], ["Si", 0.666, 0.3297, 0.9996], ["Si", 0.8329, 0.6706, 0.0023], ["Si", 0.8384, 0.1646, 0.9999], ["C", 0.1664, 0.6679, 0.0117], ["C", 0.3353, 0.0023, 0.012], ["C", 0.1673, 0.1667, 0.0142], ["C", 0.3344, 0.5006, 0.0135], ["C", 0.503, 0.8363, 0.0114], ["C", 0.4997, 0.3324, 0.0125], ["C", 0.6651, 0.6662, 0.0152], ["C", 0.8309, 0.9978, 0.0148], ["C", 0.672, 0.1674, 0.0135], ["C", 0.8315, 0.4995, 0.0126], ["C", 0.0036, 0.836, 0.0134], ["C", 0.0033, 0.3358, 0.0116], ["Si", 0.1666, 0.6671, 0.052], ["Si", 0.3338, 0.0009, 0.052], ["Si", 0.1677, 0.1675, 0.053], ["Si", 0.3333, 0.5, 0.0527], ["Si", 0.5014, 0.8346, 0.052], ["Si", 0.5, 0.3331, 0.0524], ["Si", 0.6663, 0.667, 0.0536], ["Si", 0.8325, 0.9997, 0.0534], ["Si", 0.6682, 0.1669, 0.0528], ["Si", 0.833, 0.4996, 0.0525], ["Si", 0.0018, 0.8345, 0.0529], ["Si", 0.0015, 0.3344, 0.0519], ["C", 0.1667, 0.5, 0.0661], ["C", 0.3333, 0.8333, 0.0661], ["C", 0.1667, 1.0, 0.0661], ["C", 0.3333, 0.3333, 0.0661], ["C", 0.5, 0.6667, 0.0661], ["C", 0.5, 0.1667, 0.0661], ["C", 0.6667, 0.5, 0.0661], ["C", 0.8333, 0.8333, 0.0661], ["C", 0.6667, 1.0, 0.0661], ["C", 0.8333, 0.3333, 0.0661], ["C", 0.0, 0.6667, 0.0661], ["C", 0.0, 0.1667, 0.0661], ["Si", 0.1667, 0.5, 0.1059], ["Si", 0.3333, 0.8333, 0.1059], ["Si", 0.1667, 1.0, 0.1059], ["Si", 0.3333, 0.3333, 0.1059], ["Si", 0.5, 0.6667, 0.1059], ["Si", 0.5, 0.1667, 0.1059], ["Si", 0.6667, 0.5, 0.1059], ["Si", 0.8333, 0.8333, 0.1059], ["Si", 0.6667, 1.0, 0.1059], ["Si", 0.8333, 0.3333, 0.1059], ["Si", 0.0, 0.6667, 0.1059], ["Si", 0.0, 0.1667, 0.1059], ["C", 0.1667, 0.6667, 0.1191], ["C", 0.3333, 0.0, 0.1191], ["C", 0.1667, 0.1667, 0.1191], ["C", 0.3333, 0.5, 0.1191], ["C", 0.5, 0.8333, 0.1191], ["C", 0.5, 0.3333, 0.1191], ["C", 0.6667, 0.6667, 0.1191], ["C", 0.8333, 0.0, 0.1191], ["C", 0.6667, 0.1667, 0.1191], ["C", 0.8333, 0.5, 0.1191], ["C", 0.0, 0.8333, 0.1191], ["C", 0.0, 0.3333, 0.1191], ["Si", 0.1667, 0.6667, 0.1588], ["Si", 0.3333, 0.0, 0.1588], ["Si", 0.1667, 0.1667, 0.1588], ["Si", 0.3333, 0.5, 0.1588], ["Si", 0.5, 0.8333, 0.1588], ["Si", 0.5, 0.3333, 0.1588], ["Si", 0.6667, 0.6667, 0.1588], ["Si", 0.8333, 0.0, 0.1588], ["Si", 0.6667, 0.1667, 0.1588], ["Si", 0.8333, 0.5, 0.1588], ["Si", 0.0, 0.8333, 0.1588], ["Si", 0.0, 0.3333, 0.1588], ["C", 1.0, 0.5, 0.172], ["C", 0.1667, 0.8333, 0.172], ["C", 0.0, 0.0, 0.172], ["C", 0.1667, 0.3333, 0.172], ["C", 0.3333, 0.6667, 0.172], ["C", 0.3333, 0.1667, 0.172], ["C", 0.5, 0.5, 0.172], ["C", 0.6667, 0.8333, 0.172], ["C", 0.5, 1.0, 0.172], ["C", 0.6667, 0.3333, 0.172], ["C", 0.8333, 0.6667, 0.172], ["C", 0.8333, 0.1667, 0.172], ["Si", 1.0, 0.5, 0.2118], ["Si", 0.1667, 0.8333, 0.2118], ["Si", 0.0, 0.0, 0.2118], ["Si", 0.1667, 0.3333, 0.2118], ["Si", 0.3333, 0.6667, 0.2118], ["Si", 0.3333, 0.1667, 0.2118], ["Si", 0.5, 0.5, 0.2118], ["Si", 0.6667, 0.8333, 0.2118], ["Si", 0.5, 1.0, 0.2118], ["Si", 0.6667, 0.3333, 0.2118], ["Si", 0.8333, 0.6667, 0.2118], ["Si", 0.8333, 0.1667, 0.2118], ["C", 0.1667, 0.6667, 0.225], ["C", 0.3333, 0.0, 0.225], ["C", 0.1667, 0.1667, 0.225], ["C", 0.3333, 0.5, 0.225], ["C", 0.5, 0.8333, 0.225], ["C", 0.5, 0.3333, 0.225], ["C", 0.6667, 0.6667, 0.225], ["C", 0.8333, 0.0, 0.225], ["C", 0.6667, 0.1667, 0.225], ["C", 0.8333, 0.5, 0.225], ["C", 0.0, 0.8333, 0.225], ["C", 0.0, 0.3333, 0.225], ["H", 0.1667, 0.6667, 0.2475], ["H", 0.3333, 0.0, 0.2475], ["H", 0.1667, 0.1667, 0.2475], ["H", 0.3333, 0.5, 0.2475], ["H", 0.5, 0.8333, 0.2475], ["H", 0.5, 0.3333, 0.2475], ["H", 0.6667, 0.6667, 0.2475], ["H", 0.8333, 0.0, 0.2475], ["H", 0.6667, 0.1667, 0.2475], ["H", 0.8333, 0.5, 0.2475], ["H", 0.0, 0.8333, 0.2475], ["H", 0.0, 0.3333, 0.2475], ["O", 0.7167, 0.5959, 0.8325], ["B", 0.5534, 0.9662, 0.6361], ["B", 0.8798, 0.505, 0.7448], ["O", 0.2852, 0.6376, 0.611], ["B", 0.8345, 0.7137, 0.638], ["B", 0.9241, 0.5032, 0.9379], ["O", 0.4418, 0.5813, 0.6631], ["O", 0.6928, 0.138, 0.7072], ["O", 0.2513, 0.963, 0.8225], ["B", 0.9466, 0.1096, 0.9534], ["Ge", 0.8579, 0.7492, 0.8156], ["O", 0.7252, 0.7152, 0.6519], ["O", 0.6943, 0.8194, 0.9654], ["O", 0.4953, 0.9803, 0.6107], ["O", 0.0166, 0.155, 0.9289], ["O", 0.1969, 0.6031, 0.7855], ["O", 0.4796, 0.9983, 0.7338], ["O", 0.9692, 0.769, 0.6501], ["O", 0.3444, 0.6641, 0.9663], ["B", 0.8221, 0.6479, 0.9137], ["B", 0.6116, 0.1709, 0.9514], ["O", 0.3678, 0.2724, 0.8055], ["B", 0.4334, 0.3591, 0.9001], ["B", 0.2275, 0.9937, 0.6242], ["O", 0.6488, 0.1675, 0.9243], ["O", 0.5234, 0.2176, 0.7119], ["O", 0.8471, 0.1671, 0.6095], ["O", 0.019, 0.7469, 0.8114], ["Ge", 0.6375, 0.5672, 0.8659], ["O", 0.8151, 0.2143, 0.8867], ["Ge", 0.5669, 0.7007, 0.6363], ["O", 0.1666, 0.7446, 0.847], ["O", 0.4018, 0.7823, 0.8377], ["O", 0.8753, 0.5199, 0.7158], ["B", 0.5564, 0.5169, 0.7271], ["O", 0.4113, 0.5017, 0.7885], ["B", 0.1781, 0.8913, 0.9363], ["O", 0.1921, 0.324, 0.965], ["O", 0.5249, 0.0397, 0.965], ["O", 0.7843, 0.5966, 0.8872], ["B", 0.9611, 0.4545, 0.7161], ["O", 0.9973, 0.0115, 0.6104], ["O", 0.4157, 0.688, 0.7597], ["Ge", 0.2793, 0.0868, 0.7959], ["B", 0.0706, 0.1555, 0.7785], ["O", 0.878, 0.3852, 0.9217], ["O", 0.5183, 0.5181, 0.9673], ["B", 0.5655, 0.3337, 0.6941], ["O", 0.2248, 0.839, 0.9147], ["O", 0.1375, 0.5315, 0.6521], ["O", 0.1154, 0.0525, 0.7821], ["O", 0.3118, 0.7306, 0.8833], ["O", 0.8799, 0.3744, 0.6544], ["O", 0.846, 0.0329, 0.7029], ["O", 0.8625, 0.0803, 0.8538], ["B", 0.7658, 0.6358, 0.7624], ["B", 0.3998, 0.9763, 0.7576], ["O", 0.7688, 0.067, 0.7472], ["B", 0.8291, 0.9649, 0.8365], ["O", 0.3167, 0.8411, 0.7691], ["O", 0.0248, 0.5164, 0.6089], ["O", 0.2083, 0.6124, 0.9253], ["B", 0.3556, 0.4429, 0.6637], ["B", 0.313, 0.7121, 0.7716], ["O", 0.7681, 0.7332, 0.925], ["O", 0.6605, 0.3017, 0.9655], ["O", 0.986, 0.0205, 0.9686], ["B", 0.779, 0.2555, 0.911], ["Ge", 0.5641, 0.8217, 0.8541], ["O", 0.6732, 0.3231, 0.6124], ["O", 0.1737, 0.8444, 0.9639], ["B", 0.9325, 0.0463, 0.6809], ["O", 0.3215, 0.1734, 0.9642], ["B", 0.2446, 0.728, 0.9079], ["O", 0.9836, 0.5074, 0.9642], ["B", 0.7631, 0.751, 0.9532], ["B", 0.3111, 0.6021, 0.9403], ["O", 0.1806, 0.8645, 0.6098], ["B", 0.476, 0.5004, 0.94], ["B", 0.1452, 0.8211, 0.8263], ["O", 0.4999, 0.5444, 0.6115], ["O", 0.4884, 0.3928, 0.8732], ["Ge", 0.1925, 0.1701, 0.9371], ["O", 0.3995, 0.0907, 0.7704], ["O", 0.2694, 0.3119, 0.6654], ["O", 0.6848, 0.6164, 0.7394], ["O", 0.6286, 0.9741, 0.8762], ["O", 0.5551, 0.4485, 0.7032], ["O", 0.8313, 0.5501, 0.766], ["O", 0.6771, 0.8338, 0.6087], ["B", 0.5643, 0.1187, 0.7179], ["O", 0.6091, 0.3395, 0.6669], ["O", 0.6308, 0.0903, 0.6516], ["B", 0.0111, 0.4449, 0.6666], ["O", 0.311, 0.1265, 0.611], ["O", 0.8254, 0.6909, 0.9692], ["O", 0.5263, 0.8387, 0.6474], ["O", 0.3894, 0.5473, 0.9286], ["O", 0.852, 0.1486, 0.9655], ["O", 0.5259, 0.4349, 0.9224], ["B", 0.2921, 0.756, 0.8561], ["B", 0.7667, 0.0881, 0.8723], ["O", 0.1888, 0.9933, 0.6515], ["O", 0.1462, 0.3162, 0.6105], ["Ge", 0.6967, 0.2736, 0.6463], ["O", 0.69, 0.8757, 0.8266], ["O", 0.1727, 0.3062, 0.7891], ["O", 0.8214, 0.6577, 0.6111], ["O", 0.9609, 0.4319, 0.7459], ["O", 0.9195, 0.1049, 0.7891], ["O", 0.0286, 0.4313, 0.6953], ["O", 0.9888, 0.9576, 0.6794], ["B", 0.4207, 0.5634, 0.7626], ["O", 0.0308, 0.1657, 0.7491], ["B", 0.1503, 0.5627, 0.624], ["B", 0.3202, 0.3587, 0.7946], ["B", 0.0484, 0.906, 0.6606], ["O", 0.5645, 0.6795, 0.8721], ["O", 0.7868, 0.7368, 0.7818], ["Ge", 0.9955, 0.1631, 0.6256], ["Ge", 0.0578, 0.4262, 0.7929], ["B", 0.8942, 0.1052, 0.7606], ["O", 0.9172, 0.621, 0.9284], ["B", 0.7694, 0.0777, 0.7183], ["O", 0.4311, 0.4952, 0.739], ["O", 0.925, 0.9167, 0.8328], ["O", 0.1394, 0.9877, 0.9283], ["O", 0.2948, 0.2567, 0.9063], ["O", 0.9561, 0.1494, 0.6606]]}, "definitions": "The barrier for holes is the channel's valence edge less the insulator's, and that for electrons is the insulator's conduction edge less the channel's. By our own rule, the glass's valence edge passes over one filled level for every 20 anions, which in oxides usually puts it 0.2 to 0.7 eV under the highest, and with nitrogen can put it further. Its conduction edge passes over up to as many empty levels that are spread over fewer than ten atoms.", "run_times": ["r²SCAN and HSE06 on the channel's crystal (8 atoms): 8 s on 16 vCPUs (Intel Xeon).", "melt, quench and vibrations of the glass with PET-MAD, 6 runs (130 atoms): 2,185 to 4,788 s each on 4 vCPUs (AMD EPYC, Intel Xeon).", "r²SCAN relaxation of the glass in the DFT code, 6 runs (130 atoms): 280 to 979 s each on 16 vCPUs (AMD EPYC, Intel Xeon).", "levels of the glass in the DFT code, once with HSE06 and twice with dielectric-dependent PBE0, 6 runs (130 atoms): 328 to 1,250 s each on 16 vCPUs (AMD EPYC, Intel Xeon).", "melt and quench of the insulator on the channel with PET-MAD, 10 runs (297 atoms): 1,166 to 2,501 s each on 16 vCPUs (AMD EPYC, Intel Xeon).", "r²SCAN relaxation of the stack in the DFT code, 10 runs (393 atoms): 218 to 578 s each on 16 vCPUs (AMD EPYC, Intel Xeon)."]}